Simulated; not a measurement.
{"formula": "C6H12Li2O12S2", "space_group": "P-1", "property": "orbital make-up of the electronic states", "method": {"name": "r²SCAN+rVV10, with Löwdin's projections of the states", "program": "our DFT code", "known_error": "In our tests on 61 crystals, our DFT code and VASP agreed within 0.05 eV on a centre and 1 point on a share nine times in ten, but another choice of orbitals often changes a share by 10 to 60% of itself, and typically moves a centre by 0.1 eV, or by 0.3 for an early metal's d and 0.7 for a metal's p."}, "notes": ["Our DFT code projects the states on free atoms' orbitals, made orthogonal by Löwdin's method, and our own script averages over energy, so counts and shares are approximate.", "A shell's centre is the mean energy of the middle 80% of its filled states, over all its element's atoms, and its marks are the means around their 10% and 90% points. Its count includes its share of the bonds, so a formally empty shell has one too.", "What a shell has below the lowest energy that is counted, as in the 2s bands of N, O and F, is left out, so its count can be short.", "Energies are from the valence-band top, and states are counted down to −12 eV. A shell may have gaps between its marks, so its centre is a mean and needn't be a level. Weight in a distant band can pull a mark far out, and the centre too.", "The shares of the highest filled and the lowest empty state are means over any states that are degenerate with them. Those within 0.3 eV can differ, since a flatter band nearby can outweigh that state.", "The rest of the states lies in shells that aren't named, such as most elements' outer s, or in no orbital, as between the atoms. Most metals' empty p shells aren't projected on, so their neighbours' counts and shares take in part of that weight.", "The remaining notes are on the crystal's structure and ground state.", "The gap in r²SCAN+rVV10 is typically 20 to 30% too narrow, by our tests."], "values": {"filled_shells": {"H 1s": {"electrons_per_atom": 0.4, "centre_eV": -7.42, "lower_mark_eV": -9.7, "upper_mark_eV": -4.6}, "C 2p": {"electrons_per_atom": 2.6, "centre_eV": -5.16, "lower_mark_eV": -9.7, "upper_mark_eV": -0.8}, "O 2p": {"electrons_per_atom": 4.9, "centre_eV": -4.38, "lower_mark_eV": -8.3, "upper_mark_eV": -1.9}, "S 3p": {"electrons_per_atom": 1.3, "centre_eV": -7.24, "lower_mark_eV": -9.1, "upper_mark_eV": -4.9}}, "shares_within_0.3_eV_of_the_valence_band_top_percent": {"C 2p": 63, "O 2p": 36, "the rest": 1}, "shares_within_0.3_eV_of_the_conduction_band_bottom_percent": {"C 2p": 79, "O 2p": 9, "S 3p": 5, "the rest": 7}, "shares_of_the_highest_filled_state_percent": {"C 2p": 60, "O 2p": 38, "the rest": 1}, "shares_of_the_lowest_empty_state_percent": {"C 2p": 79, "O 2p": 9, "S 3p": 5, "the rest": 7}}, "structure": {"cell": {"a": 6.196, "b": 7.092, "c": 8.088, "alpha": 72.7, "beta": 69.34, "gamma": 66.55}, "sites": [["Li", "2i", 0.1975, 0.318, 0.0997], ["H", "2i", 0.0928, 0.0071, 0.3101], ["H", "2i", 0.1787, 0.0953, 0.4203], ["H", "2i", 0.2849, 0.6739, 0.8733], ["H", "2i", 0.3489, 0.6967, 0.0837], ["H", "2i", 0.3609, 0.9042, 0.9478], ["H", "2i", 0.4679, 0.2195, 0.3959], ["C", "2i", 0.3409, 0.3938, 0.6075], ["C", "2i", 0.3581, 0.5504, 0.6691], ["C", "2i", 0.4816, 0.3425, 0.4407], ["O", "2i", 0.1084, 0.5684, 0.2243], ["O", "2i", 0.1454, 0.1112, 0.6552], ["O", "2i", 0.2026, 0.0796, 0.2992], ["O", "2i", 0.1996, 0.1686, 0.9173], ["O", "2i", 0.2183, 0.5919, 0.8348], ["O", "2i", 0.4336, 0.751, 0.9633], ["S", "2i", 0.1301, 0.2664, 0.7476]], "relaxed_in": "r²SCAN+rVV10", "starting_structure": "a measured one from the Crystallography Open Database"}, "ground_state": {"method": "r²SCAN+rVV10", "program": "our DFT code", "energy_above_hull_meV_per_atom": 104, "magnetic_order": "none"}, "notes_on_the_results": {"notes": ["The remaining notes are on the crystal's structure and ground state.", "Its volume ends 6% smaller than in the measured structure from which it began. The calculation leaves out thermal and zero-point expansion."]}, "run_times": {"this_property": ["Our DFT code, r²SCAN+rVV10 single point with density of states (34 atoms, 80 k-points, 720-point k-mesh for the density of states): 81 s on 16 vCPUs (AMD EPYC)."]}}